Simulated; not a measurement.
{"formula": "Fe13Si2", "space_group": "P-1", "property": "magnetic ground state among collinear orders", "method": {"name": "r²SCAN", "program": "dft", "known_error": "On metals of V to Ni other than oxides and halides in our tests, it told rightly whether a magnet has a net moment or is an antiferromagnet in 82 of 96, made strong magnets' net moments 14% too large on average, and gave moments to 13 of 22 that have no magnetic order. Its competing phases and elements may have used any of our builds. Put on one zero, their energies agreed within 0.13 meV per atom in nine of ten, but about one magnetic run in fifty ended in another state."}, "notes": ["The moments are spins alone, and a site's is that within a sphere whose radius is about 0.4 of its atom's shortest bond.", "A label such as Fe1 counts that element's sites, in the structure's order.", "Moments that are too large can reverse the polarisation's sign, as they do in iron.", "r²SCAN puts the magnetic metals Cr, Fe and Co too low in energy beside many of their compounds, so one that has been made can seem unstable, most of all where that element is among its competing phases.", "In our tests r²SCAN made most magnetic metals' net moments too large, a few by over half. A weak moment can be several times too large, and even a large one may not be real."], "caution": "Some of these results are doubtful; see the notes after them.", "values": {"magnetic_order": "ferromagnetic", "kind_of_order_is_decided_in_this_method": true, "net_moment_μB_per_formula_unit": 32.49, "magnetisation_T": 2.19, "site_moments_μB": {"Fe1": 2.69, "Fe2": 2.5, "Fe3": 2.66, "Fe4": 2.75, "Fe5": 2.58, "Fe6": 2.57, "Fe7": 2.71, "Si": -0.13}, "spin_polarisation_at_fermi_level_percent": -30, "list_of_orders": [{"order": "parallel spins", "energy_meV_per_magnetic_atom": 0}, {"order": "spins opposed in none of the Fe2–Fe6 pairs at 2.40 Å, none of the Fe2–Fe7 pairs at 2.44 Å, all of the Fe5–Fe5 pairs at 2.45 Å, none of the Fe3–Fe4 pairs at 2.45 Å and none of the Fe1–Fe2 pairs at 2.45 Å", "energy_meV_per_magnetic_atom": 61}, {"order": "spins opposed in none of the Fe2–Fe6 pairs at 2.40 Å, none of the Fe2–Fe7 pairs at 2.44 Å, none of the Fe5–Fe5 pairs at 2.45 Å, none of the Fe3–Fe4 pairs at 2.45 Å and all of the Fe1–Fe2 pairs at 2.45 Å", "energy_meV_per_magnetic_atom": 102}, {"order": "spins opposed in all of the Fe2–Fe6 pairs at 2.40 Å, none of the Fe2–Fe7 pairs at 2.44 Å, all of the Fe5–Fe5 pairs at 2.45 Å, none of the Fe3–Fe4 pairs at 2.45 Å and none of the Fe1–Fe2 pairs at 2.45 Å", "energy_meV_per_magnetic_atom": 137}]}, "structure": {"cell": {"a": 4.66, "b": 6.386, "c": 6.41, "alpha": 66.38, "beta": 83.25, "gamma": 82.84}, "sites": [["Fe", "1a", 0, 0, 0], ["Fe", "2i", 0.0657, 0.7406, 0.3975], ["Fe", "2i", 0.1975, 0.2053, 0.1948], ["Fe", "2i", 0.2679, 0.9252, 0.6033], ["Fe", "2i", 0.3344, 0.6635, 0.0027], ["Fe", "2i", 0.3852, 0.401, 0.4038], ["Fe", "2i", 0.4684, 0.1318, 0.8007], ["Si", "2i", 0.1437, 0.4694, 0.7848]], "relaxed_in": "r²SCAN", "starting_structure": "a calculated one from the Alexandria database"}, "ground_state": {"method": "r²SCAN", "program": "dft", "energy_above_hull_meV_per_atom": 11}, "notes_on_the_results": {"notes": ["By their coarse meshes of k-points, the list's energies can be several meV off.", "The polarisation is averaged over about 0.1 eV, and is negative since it favours the minority spin.", "The crystal lies 11 meV per atom above another structure of this formula, one built by analogy with a form of Fe₁₃Co₂, in space group C2/m.", "This is the lowest state found from 47 collinear starts. The list's distances and energies, per Fe, are from rougher runs with fewer k-points, on the structure relaxed from parallel spins. With the two compared states relaxed and with the full k-points, the best other state lies 55 meV per Fe higher. The list leaves out further states, from +149 up."]}}